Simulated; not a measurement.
{"formula": "Cs2NaFeCl6", "space_group": "Fm-3m", "property": "the gap and the moments in a hybrid functional", "method": {"name": "a hybrid functional, starting from the crystal as relaxed in r²SCAN+U+rVV10 (U = 2.5 eV on Fe)", "program": "dft", "settings": {"hybrid": "B3LYP"}, "run_in": "B3LYP", "as_run": ["The DFT code calculated the crystal as relaxed in r²SCAN+U+rVV10, with no atom moved and in its magnetic order, in B3LYP, which has 20% exact exchange at every range, with parameters fitted to molecules."], "in_general": "Bands and any moments are made self-consistent in the hybrid from the ground state's magnetic order, with atoms held and without spin–orbit coupling. The less a crystal screens, the more exact exchange it needs. In our tests against 125 nonmagnetic solids' measured gaps, HSE06 was mostly nearer where PBE0 gave under 5 eV, which averaged 0.5 too wide. PBE0 was nearer above. Beyond 6.5 eV both fell short. The DFT code gives the levels and the moments, and our own scripts find the band edges among them."}, "structure": {"cell": {"a": 10.265}, "sites": [["Cs", "8c", 0.25, 0.25, 0.25], ["Na", "4a", 0, 0, 0], ["Fe", "4b", 0.5, 0.5, 0.5], ["Cl", "24e", 0.2664, 0, 0]], "relaxed_in": "r²SCAN+U+rVV10 (U = 2.5 eV on Fe)", "starting_structure": "a measured one from the Crystallography Open Database"}, "values": {"band_gap_by_B3LYP_in_eV": 3.18}, "notes_on_the_results": {"notes": ["The DFT code calculated the crystal as relaxed in r²SCAN+U+rVV10, with no atom moved and in its magnetic order, in B3LYP, which has 20% exact exchange at every range, with parameters fitted to molecules.", "Band gap (B3LYP): 3.18 eV, direct. That is in the zone of the magnetic cell, which is twice as large as the crystal's primitive cell and folds its bands. r²SCAN+U+rVV10's own gap is 2.33 eV, and direct.", "Moments in B3LYP: Fe 4.05 (4.09 before) μB, with a net moment of 0.00 μB per formula unit."]}, "run_times": {"this_calculation": ["B3LYP single point with band energies (20 atoms, 18 k-points, bands at 5 k-points, spin-polarised): 35 s on 16 vCPUs (AMD EPYC)."]}}